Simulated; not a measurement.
{"formula": "BaPdCuGa2", "space_group": "P4/nmm", "property": "plasma frequency and Fermi velocity", "method": {"name": "r²SCAN", "program": "The DFT code and BoltzTraP2 26.3.1", "known_error": "In our tests on 28 metals, its plasma frequencies missed the measured ones by 13% in the median and were mostly too high, most of all in the magnets Fe and FeSn, at 1.7 and 2.6 times the measured."}, "notes": ["BoltzTraP2 interpolated the bands from 616 irreducible k-points. The sums over the Fermi surface are at 300 K, without spin–orbit coupling. The plasma frequency is Drude's, unscreened. All electrons are taken to have one mean free path λ, which isn't calculated. Correlations that make electrons heavier are left out."], "values": {"plasma_frequency_eV": 4.53, "rms_fermi_velocity_1e5_m_per_s": 6.05, "resistivity_times_mean_free_path_1e-16_ohm_m2": 15.6, "lowest_plasma_frequency_eV": 3.18, "highest_plasma_frequency_eV": 5.07, "resistivity_times_mean_free_path_along_best_axis_1e-16_ohm_m2": 12.5, "resistivity_times_mean_free_path_along_worst_axis_1e-16_ohm_m2": 31.7}, "structure": {"origin_choice": 2, "cell": {"a": 4.369, "c": 11.095}, "sites": [["Ba", "2c", 0.25, 0.25, 0.253], ["Pd", "2a", 0.75, 0.25, 0], ["Cu", "2c", 0.25, 0.25, 0.6131], ["Ga", "2b", 0.75, 0.25, 0.5], ["Ga", "2c", 0.25, 0.25, 0.8863]], "relaxed_in": "r²SCAN", "starting_structure": "a calculated one from the Open Quantum Materials Database"}, "ground_state": {"method": "r²SCAN", "program": "dft", "energy_above_hull_meV_per_atom": 71, "magnetic_order": "none"}, "notes_on_the_results": {"notes": ["The plasma frequency is 5.07 eV in the ab plane and 3.18 along c, with a root mean square of 4.53. On their own k-mesh, these sums have 0.45 states per eV and atom at the Fermi level.", "The resistivity times λ is 12.5 × 10⁻¹⁶ Ω m² in the ab plane and 31.7 along c, with a harmonic mean of 15.6."]}, "run_times": {"this_property": ["r²SCAN single point with band energies (10 atoms, 200 k-points, bands at 50 k-points): 23 s on 4 vCPUs (AMD EPYC).", "r²SCAN single point with band energies, 6 runs (10 atoms, 200 k-points): from 21 s (bands at 252 k-points) to 48 s (bands at 105 k-points) on 16 vCPUs, summing to 2.6 min.", "BoltzTraP2, band interpolation and Boltzmann transport, 4 runs (10 atoms, 8 bands): from 5 s (50 irreducible k-points) to 10 s (616 irreducible k-points) on 4 vCPUs (Intel Xeon), summing to 31 s.", "Together these used 46 vCPU-minutes."]}}